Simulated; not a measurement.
{"material": "P4/mmm FePt(101) on Fd-3m YRh₂(111)", "family": "joints between two conductors", "design": {"substrate": "YRh2", "film": "FePt", "fit": 1}, "method": "One abrupt interface between two stoichiometric slabs in vacuum, at 0 K, with the film strained to the substrate. Indices are on the axes of each space group's standard setting. Each crystal was relaxed beforehand in r²SCAN+rVV10 in VASP. The learned potential PET-MAD ranked its faces and endings, and with D3 chose the arrangement, and but for magnetic metals and some other magnets set the film's thinning and inner displacements and each slab's far face, which DFT holds as they are. r²SCAN+rVV10 in our DFT code (PAW, 480 eV, dipole correction) relaxed up to 6 Å on each side of the interface, and the same atoms of each slab alone, for up to three pairs of endings. The values are those of the pair with the highest work of separation less the cost of its two cuts, which is the potential's less what the bare slabs gain in DFT.", "check_against_measurements": {"summary": "The works were compared with published values for 30 pairs. The 6 pairs of solid elements, whose values rest on estimated surface energies, were 0.27 J/m² off (root mean square), but the 24 of a metal on a carbide, nitride or boride, mostly measured as liquid drops and then raised by 28% (the median by which the solid metals' calculated surface energies exceed their liquids' measured surface tensions), were 1.3 J/m² too high on average, and their differences hardly beat predicting none (1.15 against 1.26 J/m²). The work functions of 41 faces, nearly all of elements, were 0.31 eV off, and 0.11 eV too low on average. Works between other compounds, and the distance, are unchecked. About a fifth of the library was added after this comparison: most of its magnets, ordered alloys and semimetals, every crystal of over 24 atoms, and those with Pr, Nd or a noble gas.", "properties": {"work of separation": {"bar": "missed, with an error in a change of 1.18 J/m², against a bar of 0.45 and 1.44 for predicting no change", "least_change_taken_as_resolved": "1.45 J/m²"}, "contact potential": {"bar": "missed, with an error in a change of 0.41 eV, against a bar of 0.30 and 0.82 for predicting no change", "least_change_taken_as_resolved": "0.45 eV"}}}, "warnings": ["Nothing tests how far the two crystals would react in time, or whether this interface could be grown. Other faces, endings or oxygen contents can give very different values."], "substrate": {"formula": "YRh2", "space_group": "Fd-3m", "lattice_lengths_A": [7.482, 7.482, 7.482], "face": "(111)", "cells_in_the_ending": 1, "outer_planes_before_relaxing": "Y, Rh at 0.5 Å, Y at 1.1 Å, Rh₃ at 2.7 Å", "on_the_relaxed_bare_face": "each element's outermost atom lies at a depth of 0.0 Å for Y and 0.5 Å for Rh", "bare_work_function_eV": 3.65}, "film": {"formula": "FePt", "space_group": "P4/mmm", "lattice_lengths_A": [2.727, 2.727, 3.709], "face": "(101)", "cells_in_the_ending": 1, "outer_planes_before_relaxing": "FePt, FePt at 2.2 Å", "on_the_relaxed_bare_face": "each element's outermost atom lies at a depth of 0.0 Å for Fe and 0.2 Å for Pt", "note": "The lattice lengths are the unstrained crystal's, and the bare levels the strained film's.", "bare_work_function_eV": 4.93}, "fit": "2 cells of FePt(101) on 1 of YRh₂(111), with [1-1-1] along [10-1], in 24.2 Å² and 42 atoms; the film is strained by −0.5% and −3.0% in the plane and +1.9% along its normal", "values": {"work_of_separation_J_per_m2": 3.59, "shortest_distance_across_A": 2.63, "contact_potential_eV": 1.29}, "standard_errors": {"work_of_separation_J_per_m2": 0.05, "contact_potential_eV": 0.13, "shortest_distance_across_A": 0.07}, "definitions": {"work_of_separation_J_per_m2": "The energy to part the interface into two relaxed slabs, with the film still strained.", "shortest_distance_across_A": "The shortest distance between an atom of the substrate and one of the film.", "contact_potential_eV": "The film's work function less the substrate's, on the bare faces that join.", "standard_errors": "Rough allowances for tied endings, a field in a slab, charge in r²SCAN's bands or a semimetal's gap on the k-mesh. They aren't statistical, and leave out the method's own error."}, "search": ["the learned potential PET-MAD, with D3's dispersion, relaxed 48 placings of 3 pairs of endings, and has a work of separation of 3.76 J/m² for this one", "YRh₂ ends, before relaxing and in one cell of its face, in Y, Rh at 0.5 Å, Y at 1.1 Å, Rh₃ at 2.7 Å", "FePt ends, before relaxing and in one cell of its face, in FePt, FePt at 2.2 Å", "FePt's (101) is (111) on the fcc-like axes that are often used for it", "the potential has no spin, and was given Cr in place of Fe", "in the search, ferromagnetic FePt kept its bulk's structure throughout"], "other_endings": ["in the same DFT with YRh₂ ending in Rh, Y at 0.5 Å, Rh₃ at 2.2 Å, which ranks 0.02 J/m² behind: contact potential +1.55 eV and work of separation 3.48 J/m², with a bare work function of 3.38 eV for YRh₂ and Fe–Rh nearest across (its joined cell's furthest atom, of Pt, moved 0.35 Å)", "another pair of endings ties with the first, in this ranking or in the potential's alone, so its values could have come first"], "bonding": "shortest distance across 2.63 Å (Fe–Rh, the film's atom first); contacts within 1.17 times their covalent radii and 0.7 Å of both atoms' shortest: Fe–Rh 8.3 per nm² at 2.63–2.67 Å, Pt–Y 12.4 per nm² at 2.65–3.31 Å, Fe–Y 8.3 per nm² at 2.98–3.01 Å, Pt–Rh 8.3 per nm² at 2.98–3.23 Å", "structure": {"cell_A": [[5.29, 0.0, 0.0], [-2.645, 4.582, 0.0], [0.0, 0.0, 38.4]], "symbols": "Rh Rh Rh Y Rh Y Rh Rh Rh Y Rh Y Rh Rh Rh Y Rh Y Fe Pt Fe Pt Fe Pt Fe Pt Fe Pt Fe Pt Fe Pt Fe Pt Fe Pt Fe Pt Fe Pt Fe Pt", "substrate_atoms": 18, "positions_from_the_learned_potential_A": [[3.98, 0.75, 7.05], [1.31, 0.76, 7.06], [2.64, 3.06, 7.05], [-0.0, 3.05, 8.22], [2.65, 1.52, 9.13], [2.64, 4.58, 9.57], [1.31, 2.3, 11.22], [-1.3, 2.3, 11.22], [0.0, 4.56, 11.22], [0.0, 0.0, 12.86], [-0.0, 3.06, 13.43], [2.65, 1.53, 13.91], [-1.37, 3.83, 15.54], [1.35, 3.83, 15.55], [0.01, 1.48, 15.52], [2.65, 1.52, 17.2], [5.27, 0.0, 17.99], [-0.02, 3.02, 17.76], [-0.78, 4.23, 31.35], [1.87, 4.23, 31.35], [3.26, 0.45, 29.11], [-0.71, 2.74, 29.11], [-0.64, 1.25, 26.87], [0.68, 3.54, 26.87], [-0.57, 4.35, 24.63], [2.08, 4.35, 24.63], [3.47, 0.57, 22.39], [-0.5, 2.86, 22.39], [-1.75, 3.66, 20.15], [0.89, 3.66, 20.15], [0.55, 1.94, 31.35], [3.19, 1.94, 31.35], [1.94, 2.74, 29.11], [0.62, 0.45, 29.11], [-1.96, 3.54, 26.87], [2.01, 1.25, 26.87], [0.75, 2.06, 24.63], [3.4, 2.06, 24.63], [2.15, 2.86, 22.39], [0.82, 0.57, 22.39], [-0.43, 1.37, 20.15], [2.22, 1.37, 20.15]], "relaxed_positions_A": [[3.98, 0.75, 7.05], [1.31, 0.76, 7.06], [2.64, 3.06, 7.05], [-0.0, 3.05, 8.22], [2.65, 1.52, 9.13], [2.64, 4.58, 9.57], [1.31, 2.3, 11.22], [-1.3, 2.3, 11.22], [0.0, 4.56, 11.22], [0.0, 0.0, 12.86], [0.01, 3.06, 13.41], [2.66, 1.53, 13.86], [-1.32, 3.84, 15.55], [1.36, 3.83, 15.55], [0.03, 1.5, 15.53], [2.67, 1.52, 17.09], [5.29, -0.01, 17.89], [0.02, 3.04, 17.91], [-0.9, 4.09, 31.32], [1.74, 4.09, 31.32], [3.14, 0.31, 29.09], [-0.83, 2.61, 29.09], [-0.76, 1.12, 26.85], [0.56, 3.41, 26.85], [-0.77, 4.17, 24.63], [1.89, 4.18, 24.63], [3.15, 0.41, 22.48], [-0.76, 2.65, 22.39], [-1.94, 3.43, 20.15], [0.84, 3.58, 20.38], [0.42, 1.8, 31.32], [3.07, 1.8, 31.32], [1.81, 2.61, 29.09], [0.49, 0.31, 29.09], [-2.08, 3.41, 26.85], [1.88, 1.12, 26.85], [0.56, 1.88, 24.63], [3.21, 1.89, 24.65], [1.9, 2.57, 22.47], [0.55, 0.34, 22.35], [-0.66, 1.22, 20.17], [1.93, 1.15, 19.84]], "largest_force_eV_per_A": 0.079}, "run_times": ["structure search with the learned potential PET-MAD and D3 (42 atoms): 154 s on 16 vCPUs (AMD EPYC).", "r²SCAN+rVV10 relaxation of a slab in our DFT code, 4 runs (18 to 42 atoms): 118 to 4,423 s each on 16 vCPUs (Intel Xeon).", "r²SCAN+rVV10 single point of a slab in our DFT code, 2 runs (18 to 42 atoms): 114 to 2,707 s each on 16 vCPUs (Intel Xeon).", "r²SCAN+rVV10 relaxation of a slab in our DFT code, 3 runs (18 to 42 atoms): 72 to 1,412 s each on 16 vCPUs (Intel Xeon).", "r²SCAN+rVV10 single point of a slab in our DFT code, 3 runs (18 to 42 atoms): 43 to 440 s each on 16 vCPUs (Intel Xeon)."]}